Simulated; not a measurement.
{"formula": "Ti12CoIn3", "space_group": "P4/mmm", "property": "plasma frequency and Fermi velocity", "method": {"name": "r²SCAN", "program": "The DFT code and BoltzTraP2 26.3.1", "known_error": "In our tests on 28 metals, its plasma frequencies missed the measured ones by 13% in the median and were mostly too high, most of all in the magnets Fe and FeSn, at 1.7 and 2.6 times the measured."}, "notes": ["BoltzTraP2 interpolated the bands from 198 irreducible k-points. The sums over the Fermi surface are at 300 K, without spin–orbit coupling. The plasma frequency is Drude's, unscreened. All electrons are taken to have one mean free path λ, which isn't calculated. Correlations that make electrons heavier are left out.", "These are the figures of the magnetic order that is given, and can change much with that order.", "The remaining notes are on the crystal's structure and ground state.", "r²SCAN puts the magnetic metals Cr, Fe and Co too low in energy beside many of their compounds, so one that has been made can seem unstable, most of all where that element is among its competing phases.", "r²SCAN can give a metal moments that are too large, or that the real one lacks, and can choose the wrong order."], "values": {"plasma_frequency_eV": 2.01, "rms_fermi_velocity_1e5_m_per_s": 1.9, "resistivity_times_mean_free_path_1e-16_ohm_m2": 25.7, "lowest_plasma_frequency_eV": 1.89, "highest_plasma_frequency_eV": 2.07, "resistivity_times_mean_free_path_along_best_axis_1e-16_ohm_m2": 24.3, "resistivity_times_mean_free_path_along_worst_axis_1e-16_ohm_m2": 29.0, "spin_polarisation_of_current_percent": 17}, "structure": {"cell": {"a": 4.328, "c": 15.274}, "sites": [["Ti", "1a", 0, 0, 0], ["Ti", "1b", 0, 0, 0.5], ["Ti", "2g", 0, 0, 0.2337], ["Ti", "4i", 0, 0.5, 0.1058], ["Ti", "4i", 0, 0.5, 0.3673], ["Co", "1c", 0.5, 0.5, 0], ["In", "1d", 0.5, 0.5, 0.5], ["In", "2h", 0.5, 0.5, 0.2367]], "relaxed_in": "r²SCAN", "starting_structure": "a calculated one from the Alexandria database"}, "ground_state": {"method": "r²SCAN", "program": "dft", "energy_above_hull_meV_per_atom": 52, "magnetic_order": "ferrimagnetic"}, "notes_on_the_results": {"notes": ["The plasma frequency is 2.07 eV in the ab plane and 1.89 along c, with a root mean square of 2.01.", "The resistivity times λ is 24.3 × 10⁻¹⁶ Ω m² in the ab plane and 29.0 along c, with a harmonic mean of 25.7.", "The mean plasma frequency is 1.53 eV for the majority spin and 1.30 eV for the minority spin, which add in squares. In these sums the two spins have 0.44 and 0.33 states per eV and atom, with root-mean-square velocities of 1.92 and 1.87 × 10⁵ m/s. With one relaxation time, the current's spin polarisation is 17%, in favour of the majority spin."]}, "run_times": {"this_property": ["r²SCAN single point with band energies, 5 runs (16 atoms, 324 k-points, spin-polarised): from 30 s (bands at 84 k-points) to 61 s (bands at 320 k-points) on 16 vCPUs, summing to 3.9 min.", "BoltzTraP2, band interpolation and Boltzmann transport, 3 runs (16 atoms, 26 bands): from 5 s (40 irreducible k-points) to 5 s (198 irreducible k-points) on 4 vCPUs (Intel Xeon), summing to 15 s.", "Together these used 64 vCPU-minutes."]}}